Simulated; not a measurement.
{"formula": "Rb2Hg2PdCl8", "space_group": "C2/m", "property": "dielectric response", "method": {"name": "r²SCAN perturbation theory for the field, and r²SCAN+rVV10 finite displacements for the vibrations, at 0 K", "program": "dft", "known_error": "In our tests against measurements, in r²SCAN, electronic permittivities under 5, in transition metals' compounds, were typically 10% off (4 crystals), and static ones under 20 were 4% off (85, mostly measured at room temperature)."}, "notes": ["The indices and the reflectance, at normal incidence, hold well below the gap and above the vibrations, and the polarisability is by Clausius and Mossotti's relation. A single permittivity is a mean over directions, and the single index and the reflectance follow from the mean electronic permittivity. The principal indices are listed lowest first, and the birefringence is their spread.", "Tensors have x along a and y in the plane of a and b, and a Born tensor is that of the atom at its site's listed position, with a row for each direction of the field. An element's sites are numbered in the structure's order.", "The listed frequencies are harmonic, at Γ and transverse, with each degenerate set given once. Stability away from Γ wasn't calculated.", "The values leave out spin–orbit coupling.", "The remaining notes are on the crystal's structure and ground state.", "In our tests on compounds of Rh, Ir, Pd, Pt or Au with oxygen or a halogen, the gap in r²SCAN+rVV10 was typically 30 to 50% narrower than HSE06's, which may itself be too wide."], "structure": {"cell": {"a": 11.426, "b": 6.698, "c": 9.665, "beta": 109.36}, "sites": [["Rb", "4i", 0.3969, 0, 0.172], ["Hg", "4i", 0.1335, 0, 0.4015], ["Pd", "2a", 0, 0, 0], ["Cl", "4i", 0.0844, 0, 0.6937], ["Cl", "4i", 0.3503, 0, 0.5051], ["Cl", "8j", 0.1341, 0.2412, 0.1361]], "relaxed_in": "r²SCAN+rVV10", "starting_structure": "a calculated one from the Materials Project"}, "values": {"static_permittivity": 7.7, "electronic_permittivity": 3.38, "ionic_permittivity": 4.31, "refractive_index": 1.84, "principal_refractive_indices": [1.78, 1.78, 1.951], "birefringence": 0.17, "reflectance_below_the_gap": 0.087, "electronic_polarisability_Å3_per_formula_unit": 36.9, "static_permittivity_tensor": [[5.35, 0, -0.82], [0, 8.8, 0], [-0.82, 0, 8.94]], "electronic_permittivity_tensor": [[3.52, 0, 0.32], [0, 3.17, 0], [0.32, 0, 3.45]], "born_charges_e": [{"site": "Rb", "mean": 1.28, "tensor": [[1.38, 0, -0.07], [0, 1.27, 0], [-0.04, 0, 1.17]]}, {"site": "Hg", "mean": 2.06, "tensor": [[2.33, 0, 0.14], [0, 1.38, 0], [-0.02, 0, 2.46]]}, {"site": "Pd", "mean": 0.97, "tensor": [[0.62, 0, 0.61], [0, 1.17, 0], [0.65, 0, 1.13]]}, {"site": "Cl1", "mean": -0.94, "tensor": [[-1.23, 0, 0.13], [0, -0.55, 0], [0.19, 0, -1.05]]}, {"site": "Cl2", "mean": -1.06, "tensor": [[-1.29, 0, -0.36], [0, -0.92, 0], [-0.42, 0, -0.96]]}, {"site": "Cl3", "mean": -0.91, "tensor": [[-0.75, -0.32, -0.07], [-0.33, -0.89, -0.15], [-0.02, -0.14, -1.09]]}], "infrared_active_frequencies_cm-1": [41, 47, 54, 55, 73, 76, 91, 92, 108, 116, 128, 162, 175, 201, 286, 324, 325, 337], "permittivity_that_each_adds": [0.28, 0.06, 0.57, 1.1, 0.29, 0.76, 0.15, 0.37, 0.07, 0.34, 0.0, 0.08, 0.01, 0.02, 0.0, 0.15, 0.04, 0.01], "other_optical_frequencies_cm-1": [26, 44, 48, 57, 66, 74, 76, 87, 106, 107, 121, 122, 152, 198, 271, 278, 307, 339], "highest_polar_longitudinal_frequency_cm-1": 345}, "ground_state": {"method": "r²SCAN+rVV10", "program": "dft", "energy_above_hull_meV_per_atom": 0, "magnetic_order": "none"}, "notes_on_the_results": {"notes": ["Of the 4.31 that the ions add to the mean permittivity, 1.10 comes from the vibration at 55 cm⁻¹ (kinetic energy 90% Cl), 0.76 from that at 76 cm⁻¹ (44% Rb, 27% Pd and 26% Cl) and 0.57 from that at 54 cm⁻¹ (52% Hg, 28% Rb and 14% Cl). The lowest vibration that adds 0.1 or more is at 41 cm⁻¹ (51% Hg, 17% Rb, 17% Cl and 14% Pd), and adds 0.28. The polar vibrations' mean frequency, weighted by what each adds and taken over inverse squares, is 64 cm⁻¹.", "The lowest optical vibration's kinetic energy is 86% Hg and 14% Cl, and the highest one's 78% Cl and 22% Hg.", "The structure's symmetry forbids piezoelectricity."]}, "run_times": {"this_property": ["r²SCAN+rVV10 finite-difference Γ-point phonons with their ground state (13 atoms, 48 k-points): 66 s on 16 vCPUs (AMD EPYC).", "r²SCAN DFPT permittivity and Born charges with their ground state (13 atoms, 48 k-points, further k-points of its own for the field's response): 20 s on 16 vCPUs (AMD EPYC).", "Together these used 23 vCPU-minutes."]}}